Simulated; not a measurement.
{"formula": "AuSn4", "space_group": "Ccce", "property": "phonon-limited electrical resistivity", "method": {"name": "Harmonic phonons and their coupling to the electrons by linear response in PBEsol, with spin–orbit coupling, and then the Boltzmann equation, whose result our own script scales to the converged plasma energy", "program": "dft", "known_error": "In our tests on 16 heavy metals it gave 0.6 to 1.3 times the measured resistivities, and typically 0.85 times."}, "notes": ["The mesh of phonons stands for a supercell 13 Å wide. The electrons' smearing of 0.4 eV, with which the phonons were calculated, can hide a weak charge-density wave. For the sums over the Fermi surface, the phonons and their coupling were interpolated onto a much denser mesh.", "The resistivity that is given without an axis is the inverse of the conductivity's mean over directions, the mean free path is a mean too, and the plasma energy a root mean square.", "In our tests on 19 superconductors, which were without spin–orbit coupling, λ in PBEsol missed the value inferred from experiment by a factor of 1.4 on average.", "It's in PBEsol since we don't run r²SCAN's linear response with spin–orbit coupling.", "The remaining notes are on the crystal's structure and ground state.", "r²SCAN puts grey tin, the reference for Sn, about 0.1 eV per atom too far below white tin, the metal (against the real difference in Mehl et al., arXiv:2010.07168). So a metal's formation energy can be about 0.1 eV too high for each Sn atom, as our fit to measured intermetallics also finds, with a wide scatter. That changes its energy above the hull only where elemental Sn is a competing phase."], "caution": "Some of these results are doubtful; see the notes after them.", "values": {"resistivity_300K_microohm_cm": 30, "resistivity_by_axis_300K_microohm_cm": {"a": 28, "b": 32, "c": 32}, "resistivity_rise_300K_percent_per_K": 0.34, "resistivity_77K_microohm_cm": 6.8, "resistivity_of_8nm_wire_along_best_of_three_axes_300K_microohm_cm": 43, "current_weighted_mean_free_path_300K_nm": 5.4, "drude_lifetime_300K_fs": 5.9, "electronic_thermal_conductivity_by_wiedemann_franz_300K_W_per_m_K": 24, "plasma_energy_eV": 5.2, "plasma_energy_by_axis_eV": {"a": 5.4, "b": 5.1, "c": 5.1}, "root_mean_square_fermi_speed_1e6_m_per_s": 0.76, "states_of_both_spins_at_fermi_level_per_eV_per_atom": 0.44, "electron_phonon_coupling_lambda": 0.69, "transport_electron_phonon_coupling": 0.68, "phonon_energy_below_which_half_of_the_transport_coupling_lies_meV": 6.8, "phonon_energy_below_which_half_of_the_resistivity_at_77K_lies_meV": 6.3}, "structure": {"origin_choice": 2, "cell": {"a": 6.577, "b": 11.854, "c": 6.538}, "sites": [["Au", "4a", 0, 0.25, 0.25], ["Sn", "16i", 0.1647, 0.1194, 0.5852]], "relaxed_in": "r²SCAN", "starting_structure": "a calculated one from the Materials Project"}, "ground_state": {"method": "r²SCAN", "program": "dft", "energy_above_hull_meV_per_atom": 85, "magnetic_order": "none"}, "notes_on_the_results": {"notes": ["Those differ slightly, which adds to the error of any difference between the runs, and can by itself fail a check.", "The values aren't for the structure given, but for the one to which it relaxes again in PBEsol without spin–orbit coupling, where its volume is 2.4% smaller.", "In μΩ cm, the resistivity is 1207 times the transport coupling, λ_tr, over the square of the plasma energy in eV, times 0.99 for how fully 300 K excites the phonons, and times 1.02 for the rest: the current favours the states that scatter least, and the bands change within kT of the Fermi level. The rise with temperature and the value at 77 K are by Ziman's formula, which at 77 K lay 10 to 80% above the full Boltzmann equation in our tests.", "The wire is a square one along a, the best of three directions at right angles, whose walls scatter every electron diffusely. Wires in other directions may differ: in our two tests on cubic metals, they gave up to 7% more in NiAl, and about twice as much in ReO₃.", "The mean free path isn't scaled to the converged plasma energy, and its convergence with the mesh for the Fermi surface wasn't checked. With an eighth of the points on the mesh for the Fermi surface, the resistivity comes out 2% higher, and changes by up to 3% along single directions, and the wire's differs by 1%. The full mesh's density of states is within 3% of the converged one. There were 2 runs, in which the phonons' mesh, the k-points and the Fermi surface's mesh stood for supercells of the following widths. At 11, 34 and 91 Å, the softest phonons depended much on their interpolation, and λ was 0.71. The run at 13, 39 and 105 Å gave this result. At q = (0.5, 0.5, 0) and q = (0.5, 0.5, 0.5) in the reciprocal axes of the cell that is given, where a distortion would double the primitive cell, the phonons are merely interpolated, so an instability there could be missed."]}, "run_times": {"this_property": ["PBEsol single point, 2 runs (10 atoms): 9 s (36 k-points) and 21 s (360 k-points) on 4 vCPUs (AMD EPYC).", "PBEsol relaxation (10 atoms, 144 k-points, 6 steps): 21 s on 4 vCPUs (AMD EPYC).", "PBEsol relaxation (10 atoms, 360 k-points, 4 steps): 15 s on 16 vCPUs (AMD EPYC).", "PBEsol+SOC DFPT electron–phonon coupling with its ground state, Boltzmann resistivity and Eliashberg equations (10 atoms, 162 k-points, 6-point q-mesh, 3,072-point fine k- and q-mesh): 11 h on 60 vCPUs (Intel Xeon).", "PBEsol+SOC DFPT electron–phonon coupling with its ground state, Boltzmann resistivity and Eliashberg equations (10 atoms, 216 k-points, 8-point q-mesh, 4,096-point fine k- and q-mesh): 4.8 h on 60 vCPUs (Intel Xeon).", "Together these used 963 vCPU-hours."]}}